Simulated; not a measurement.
{"formula": "CsSbCl4F2", "space_group": "P4_2/m", "property": "relaxed structure and formation energy", "method": {"name": "r²SCAN+rVV10", "program": "dft"}, "notes": ["A learned potential took the relaxation's first steps, and DFT finished it. No distortion of lower symmetry was looked for, except any that an order of spins or orbitals brings, so the crystal may be unstable against one.", "The values with spin–orbit coupling rest on a further run, with no atom moved. All the others leave it out.", "The hull is built from a list of measured and predicted phases of these elements, in the same method. Most of those were relaxed by a learned potential and then loosely by DFT, which in a few left the potential's cell as it was.", "The formation energy is relative to bcc Cs, rhombohedral Sb, Cl₂ molecules and F₂ molecules.", "Our list of phases has no other structure of this formula, so none was compared.", "The gap of a halide in r²SCAN+rVV10 is typically 25 to 35% too narrow, by our tests."], "values": {"formation_energy_eV_per_atom": -1.821, "energy_above_hull_meV_per_atom": 56, "cohesive_energy_eV_per_atom": 3.15, "band_gap_eV": 2.8, "gap_is_direct": true, "least_direct_gap_eV": 2.8, "density_g_per_cm3": 2.78, "volume_Å3_per_atom": 32.39, "magnetic_order": "none", "formation_energy_with_spin_orbit_eV_per_atom": -1.816, "band_gap_with_spin_orbit_eV": 2.8, "least_direct_gap_with_spin_orbit_eV": 2.8, "dimensions_of_bonding": 3, "is_polar": false, "nearest_neighbours_Å": {"Sb–F": 1.94, "Sb–Cl": 2.36, "Cs–F": 3.19}, "neighbours": {"Cs": "4 F at 3.19 Å and 4 Cl at 3.63 Å [4 more Cl at 4.25 Å]", "Sb": "2 F at 1.94 Å (180° apart) and 4 Cl at 2.36 Å [SbF₂Cl₄ octahedron]", "Cl": "1 Sb at 2.36 Å and 1 Cs at 3.63 Å", "F": "1 Sb at 1.94 Å and 2 Cs at 3.19 Å"}, "lowest_mixture_of_other_formulas": [{"formula": "CsSbCl6", "space_group": "C2/c", "share_of_atoms": 0.667, "formation_energy_eV_per_atom": -1.395, "structure_is_from": "the Materials Project"}, {"formula": "CsSbF6", "space_group": "R-3", "share_of_atoms": 0.333, "formation_energy_eV_per_atom": -2.841, "structure_is_from": "the Materials Project"}], "energy_above_that_mixture_meV_per_atom": 56}, "structure": {"cell": {"a": 6.82, "c": 11.142}, "sites": [["Cs", "2e", 0, 0, 0.25], ["Sb", "2c", 0, 0.5, 0], ["Cl", "8k", 0.2376, 0.4468, 0.1501], ["F", "4j", 0.059, 0.7786, 0]], "relaxed_in": "r²SCAN+rVV10", "before_relaxation": {"source": "a calculated one, made by putting other elements into a structure from the Materials Project or the Crystallography Open Database and relaxing it with the learned potential PET-OMat", "space_group": "P4_2/m", "cell": {"a": 7.018, "c": 11.624}, "sites": [["Cs", "2e", 0, 0, 0.25], ["Sb", "2c", 0, 0.5, 0], ["Cl", "8k", 0.2332, 0.4445, 0.1454], ["F", "4j", 0.0621, 0.7742, 0]]}}, "notes_on_the_results": {"notes": ["No moments survive from a start with parallel spins.", "The band gap is direct, at Γ."], "on_the_method": {"known_error": "On compounds with a large volume per atom in our tests, it missed measured formation enthalpies by 0.06 eV per atom and volumes by 1.7% on average. Its competing phases and elements may have used any of our builds. Put on one zero, their energies agreed within 0.13 meV per atom in nine of ten, but about one magnetic run in fifty ended in another state."}}, "run_times": {"relaxation_and_ground_state": ["The learned potential PET-MAD, first guess at the structure, which DFT may not use (16 atoms): 14 s on 4 vCPUs (AMD EPYC).", "r²SCAN+rVV10 single point, 2 runs (16 atoms): 12 s (18 k-points) and 32 s (16 k-points, spin-polarised) on 4 vCPUs (Intel Xeon).", "r²SCAN+rVV10 single point (16 atoms, 72 k-points): 10 s on 16 vCPUs (Intel Xeon).", "r²SCAN+rVV10 relaxation (16 atoms, 16 k-points, 6 steps): 14 s on 16 vCPUs (Intel Xeon).", "r²SCAN+rVV10 single point with band energies (16 atoms, 16 k-points, bands at 40 k-points): 13 s on 16 vCPUs (Intel Xeon).", "r²SCAN+rVV10 single point with band energies (16 atoms, 16 k-points, bands at 7 k-points): 15 s on 4 vCPUs (Intel Xeon).", "r²SCAN+rVV10+SOC single point with band energies (16 atoms, 18 k-points, bands at 10 k-points): 9 s on 16 vCPUs (AMD EPYC).", "Together these used 17 vCPU-minutes."]}}